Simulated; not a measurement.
{"formula": "Ba3Se4I2", "space_group": "C2/c", "property": "refractive index and optical absorption", "method": {"name": "r²SCAN+rVV10 by independent particles, moved to HSE06's gap, without excitons, local fields, phonons or spin–orbit coupling", "program": "dft", "known_error": "In our tests on 54 crystals with direct gaps over 1.2 eV, it missed the refractive index measured below the gap by 3% on average, while Abbe numbers were about a quarter too high, and absorption near the edge was often only half the measured."}, "notes": ["Local fields, which are strong in a molecule or a molecular ion, would lower the index most along its bonds, and can halve the birefringence. If p, d or f levels of I form a band edge, spin–orbit coupling mixes them, which can brighten a weak or forbidden transition, though not one that parity forbids, and can shrink the spread between polarisations.", "The onsets share the error of HSE06's gap. In our tests on 150 semiconductors to which it gave 1 to 4 eV, HSE06 missed the measured gap by 0.3 eV on average, and was up to about 1 eV too narrow in ionic ones.", "The remaining notes are on the crystal's structure and ground state.", "The gap in r²SCAN+rVV10 is typically 20 to 30% too narrow, by our tests."], "values": {"refractive_index_at_long_wavelengths": 2.25, "electronic_permittivity": 5.05, "refractive_index_at_589_nm": 2.4, "refractive_index_at_589_nm_by_polarisation": {"at 36° from a": 2.21, "along b": 2.44, "at 49° from c": 2.55}, "birefringence_at_long_wavelengths": 0.205, "birefringence_at_589_nm": 0.333, "abbe_number": null, "onset_of_direct_absorption_at_1_per_μm_eV": 2.71, "onset_above_band_gap_eV": 0.18, "onset_of_direct_absorption_at_10_per_μm_eV": 2.96, "direct_absorption_at_589_nm_per_μm": 0, "efficiency_of_an_ideal_solar_cell_0.5_μm_thick_by_direct_absorption_percent": 8.0}, "structure": {"cell": {"a": 15.176, "b": 10.429, "c": 8.385, "beta": 103.35}, "sites": [["Ba", "4e", 0, 0.1645, 0.25], ["Ba", "8f", 0.1727, 0.4041, 0.7436], ["Se", "8f", 0.0374, 0.3986, 0.9995], ["Se", "8f", 0.1968, 0.295, 0.3857], ["I", "8f", 0.1325, 0.0983, 0.928]], "relaxed_in": "r²SCAN+rVV10", "starting_structure": "a calculated one from the Open Quantum Materials Database"}, "ground_state": {"method": "r²SCAN+rVV10", "program": "dft", "energy_above_hull_meV_per_atom": 0, "magnetic_order": "none"}, "notes_on_the_results": {"notes": ["Every transition is moved up by 0.63 eV, which makes the least direct gap 2.71 eV, as in HSE06. The band gap in HSE06 is 2.53 eV, and without phonons nothing is absorbed between the two.", "The transition across r²SCAN+rVV10's least direct gap, at Γ, is weak: its Kane energy 2|p|²/m is 0.18 eV, as a mean over polarisations. The first transition at that point whose mean Kane energy is 1 eV or more lies 0.04 eV higher.", "Some polarisation reaches 1 per μm at 2.71 eV, and at 3.21 eV all of them do, a spread of 0.51 eV. The first polarisation lies at 38° from c and the last at 28° from a, 86° apart.", "Up to 10 eV, the mean ε₂, smoothed, has peaks of 1.6 at 2.9 eV, 2.0 at 3.5 eV, 6.3 at 4.8 eV and 7.5 at 6.8 eV.", "The mean index rises by 0.2024 from 656 to 486 nm, for an Abbe number of 6.9, which doesn't count, since the crystal absorbs at or near those wavelengths.", "Sunlight (AM1.5G) offers 5.8 mA/cm² above the band gap of 2.53 eV, of which a film 500 nm thick on a mirror, with no reflection at its front, absorbs 3.9 by direct transitions. With only the radiative loss of a perfect absorber with that gap, a film's efficiency would be 8.0%."]}, "run_times": {"this_property": ["HSE06 single point with band energies (18 atoms, 18 k-points, bands at 4 k-points): 38 s on 32 vCPUs (AMD EPYC).", "r²SCAN+rVV10 single point with independent-particle optics, 2 runs (18 atoms, 30 k-points): 30 s (1 k-point for the optics, 67 empty bands) and 22 min (140 empty bands) on 16 vCPUs (AMD EPYC).", "Together these used 6.3 vCPU-hours."]}}